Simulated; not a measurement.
{"formula": "Nd2Ni2In", "space_group": "P4/mbm", "property": "surface energy and work function", "of": {"face": "(1 1 0)", "terminations": ["half a plane of Nd, with 2 In at 0.76 Å beneath it as cut", "half a plane of Nd, with Ni at 0.67 Å beneath it as cut"]}, "method": {"name": "r²SCAN on a slab", "program": "our DFT code", "known_error": "In our r²SCAN tests, work functions were 0.2 eV too low on average and up to 0.7 (37 faces of 16 crystals), and five elements' mean surface energies within 21% of measurement; compounds' are untested."}, "notes": ["The slab has no spin, so any moment that Ni would take up at the face is left out.", "The surface stress is rough: in our test on one face of a metal, it went from 0.8 to 1.9 N/m with the mesh and the thickness.", "The cut leaves half of one plane on each side, and a face that ends in a whole plane can have very different values.", "The slab's two sides differ, so its energy and stress are their means, and any pair of numbers is in the order of the terminations.", "The slab is bare and stoichiometric. A learned potential (PET-OMat) chose its cut and starting positions, from which r²SCAN relaxed it, with its middle held. A reconstruction may have been missed, and no other thickness was tried.", "The remaining notes are on the crystal's structure and ground state.", "A real form can lie above another if it is made at high pressure or temperature. DFT can also misrank two forms, as r²SCAN puts rutile above anatase, and hcp Co above bcc.", "Nd is calculated as trivalent, with its 4f electrons held in the core, so their moment and levels are left out. Its PAW file is pslibrary's, regenerated with an added f projector that was set by agreement with VASP."], "structure": {"cell": {"a": 7.509, "c": 3.814}, "sites": [["Nd", "4g", 0.1784, 0.6784, 0], ["Ni", "4h", 0.3844, 0.8844, 0.5], ["In", "2b", 0, 0, 0.5]], "relaxed_in": "r²SCAN", "starting_structure": "a calculated one from the Materials Project", "slab": {"atoms": 60, "thickness_A": 15.9, "surface_cell": {"a": 3.81, "b": 21.24, "gamma": 90.0}}}, "values": {"mean_surface_energy_J_per_m2": 1.23, "work_function_eV": [3.59, 3.33], "mean_tensile_surface_stress_averaged_over_directions_N_per_m": 0.8, "outer_atoms_move_out_from_slab_middle_A": [{"Nd": -0.1}, {"Nd": -0.32}]}, "ground_state": {"method": "r²SCAN", "program": "our DFT code", "energy_above_hull_meV_per_atom": 25, "magnetic_order_without_4f_moments": "none"}, "notes_on_the_results": {"notes": ["The cut breaks 14.8 Nd–In (3.36 Å), 12.3 Nd–Ni (2.90 to 2.96 Å), 11.1 Nd–Nd (3.79 to 3.91 Å) and 9.9 Ni–In (3.01 Å) bonds per nm², for the two new faces together.", "Another cut of this face gives 1.18 J/m², as the mean of its two sides.", "Another cut of this face gives 1.26 J/m².", "The remaining notes are on the crystal's structure and ground state.", "The crystal lies 25 meV per atom above another structure of this formula, one built by analogy with a form of Sm₂Ni₂In, in space group Cmmm."]}, "run_times": {"this_property": ["The learned potential PET-OMat, first guess at the structure, which DFT may not use (10 atoms): 7 s on 4 vCPUs (Intel Xeon).", "The learned potential PET-OMat, screening and relaxations of candidate slabs, 3 runs (at most 112 atoms): from 55 s (1 face) to 3.7 min (11 faces) on 16 vCPUs (AMD EPYC), summing to 5.8 min.", "Our DFT code, r²SCAN relaxation in a fixed cell, 6 runs (cell with vacuum): from 54 s (20 atoms, 50 k-points, 6 steps) to 4.4 min (60 atoms, 20 k-points, 5 steps) on 16 vCPUs (Intel Xeon), summing to 11 min.", "Our DFT code, r²SCAN single point, 9 runs: from 22 s (10 atoms, 1,080 k-points) to 8.8 min (60 atoms, 45 k-points, cell with vacuum) on 16 vCPUs (Intel Xeon), summing to 22 min.", "Our DFT code, r²SCAN single point, 2 runs (10 atoms): 63 s (1,200 k-points) and 3.0 min (1,170 k-points) on 4 vCPUs.", "Together these used 11 vCPU-hours.", "These runs were for 6 cuts of its faces together."]}}